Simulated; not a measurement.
{"formula": "CuNb3O8", "space_group": "P2_1/c", "property": "the band gap in LAK, TASK, mTASK or HLE17, semilocal stand-ins for a hybrid", "method": {"name": "a meta-GGA made for gaps, starting from the crystal as relaxed in r²SCAN", "program": "VASP 6.6.1", "settings": {"functional": "mTASK"}, "run_in": "mTASK", "in_general": "Each meta-GGA is self-consistent on the ground state's structure and magnetic order, without spin–orbit coupling. Against measured gaps, our mean signed errors for s–p semiconductors and for insulators over 4.5 eV were: TASK +0.1 and −0.5 eV, mTASK +0.4 and +0.5, LAK −0.2 and −2.4, HLE17 −0.3 and −1.7, and r²SCAN −0.6 and −2.5. All were low for oxides with empty d shells, and TASK averaged −0.7 in oxides and fluorides. VASP gives the levels, and our own scripts find the band edges. Any check in GPAW calls Libxc through a wrapper of our own for LAK and HLE17, and makes some of its PAW files afresh."}, "values": {"band_gap_in_mTASK_in_eV": 0.94, "excess_of_the_least_direct_gap_over_the_band_gap_in_mTASK_in_eV": 0.08}, "structure": {"cell": {"a": 7.523, "b": 5.047, "c": 15.314, "beta": 107.35}, "sites": [["Cu", "4e", 0.2409, 0.244, 0.0801], ["Nb", "4e", 0.0164, 0.7448, 0.1645], ["Nb", "4e", 0.2478, 0.7494, 0.4242], ["Nb", "4e", 0.4911, 0.2378, 0.3324], ["O", "4e", 0.0032, 0.0692, 0.0987], ["O", "4e", 0.0849, 0.581, 0.7844], ["O", "4e", 0.1475, 0.0734, 0.4527], ["O", "4e", 0.2349, 0.6025, 0.1549], ["O", "4e", 0.2782, 0.0781, 0.8452], ["O", "4e", 0.3507, 0.6028, 0.5387], ["O", "4e", 0.416, 0.0724, 0.2182], ["O", "4e", 0.4585, 0.5737, 0.8995]], "relaxed_in": "r²SCAN", "starting_structure": "a calculated one from the Materials Project"}, "notes_on_the_results": {"notes": ["Band gap in mTASK, by VASP, on the structure that r²SCAN gave: 0.94 eV, indirect, from the zone-boundary point k = (0.5, 0.5, −0.5) to a point near k = (0, 0.22, 0). The least direct gap is 1.02 eV, at a point near k = (0, 0.36, 0). Here k is in the reciprocal axes of the conventional cell.", "Band gap in r²SCAN itself, by our DFT code in the ground state: 0.85 eV, indirect, from the zone-boundary point k = (0.5, 0.5, −0.5) to a point near k = (0, 0.26, 0)."]}, "run_times": {"this_calculation": ["VASP, mTASK ground state and band-edge search (48 atoms, 36 k-points): 2.9 h on 16 vCPUs (AMD EPYC)."]}}